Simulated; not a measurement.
{"formula": "ICl", "space_group": "P2_1/c", "property": "relaxed structure and ground state", "method": {"name": "PBE", "program": "VASP 6.6.1", "in_general": "The crystal is relaxed with density functional theory in VASP, a plane-wave PAW code, using PBE, a GGA functional, with spin. DFT starts from a learned potential's guess (PET-MAD or PET-OMat) where that lies near the starting structure, and from the starting structure too where the guess goes far. A few collinear magnetic orders are tried wherever a moment survives, and the relaxation keeps the starting symmetry unless such an order lowers it. All this is at 0 K, for perfectly ordered crystals, without zero-point energy, spin–orbit coupling, a Hubbard U or long-range dispersion forces. VASP gives the energies, forces and stresses, and our own optimiser moves the atoms and the cell, with the stress corrected for the finite cutoff."}, "caution": "Some of these results are doubtful; see the notes after them.", "values": {"volume_Å3_per_atom": 49.93, "density_g_per_cm3": 2.7, "formation_energy_eV_per_atom": -0.19, "band_gap_eV": 2.01, "least_direct_gap_eV": 2.08, "magnetic_order": "none"}, "structure": {"cell": {"a": 12.352, "b": 5.794, "c": 11.906, "beta": 110.35}, "sites": [["I", "4e", 0.1991, 0.1011, 0.0932], ["I", "4e", 0.2876, 0.4836, 0.849], ["Cl", "4e", 0.1233, 0.324, 0.3638], ["Cl", "4e", 0.4349, 0.7449, 0.3459]], "relaxed_in": "PBE", "starting_structure": "a measured one from the Crystallography Open Database", "before_relaxation": {"space_group": "P2_1/c", "cell": {"a": 12.357, "b": 4.38, "c": 11.9, "beta": 117.45}, "sites": [["I", "4e", 0.179, 0.134, 0.091], ["I", "4e", 0.297, 0.632, 0.861], ["Cl", "4e", 0.084, 0.152, 0.378], ["Cl", "4e", 0.462, 0.642, 0.342]]}}, "measured": ["The calculation began from the structure of COD 9008992 (Wyckoff, Crystal Structures, volume 1, 1963)."], "notes_on_the_results": {"notes": ["Relaxed ICl: space group P2_1/c, 16 atoms in the primitive cell, 49.93 Å³ per atom, 2.70 g/cm³", "Neighbours: I1 has 1 Cl at 2.60 Å and 1 I at 2.90 Å (Cl–I–I 179°). I2 has 2 Cl at 2.41 and 2.75 Å and 1 I at 2.90 Å. Cl1 has 2 I at 2.60 and 2.75 Å (100° apart). Cl2 has 1 I at 2.41 Å.", "The strongest bonds, judged by their lengths, form chains, and the shortest contact between those is I–Cl at 4.27 Å.", "DFT ends in this structure both from the starting structure and from a learned potential's guess.", "Formation energy: −0.190 eV per atom, from solid I₂ (space group Cmce) and Cl₂ molecules.", "Magnetism: no moments survive from a start with parallel spins.", "Band gap (PBE): 2.01 eV, indirect, from the zone-boundary point k = (0.5, 0.5, 0) to a point near k = (0.49, 0, −0.37). The least direct gap is 2.08 eV, at a point near k = (0.5, 0, −0.17). Here k is in the reciprocal axes of the conventional cell."], "on_the_method": {"caveats": ["Its layers, chains or molecules are all but unbound in this functional, so its volume probably depends on where the relaxation stopped."]}}, "run_times": {"this_calculation": ["VASP, PBE single point, 2 runs (16 atoms, spin-polarised, light settings): 45 s (12 k-points) and 54 s (15 k-points) on 32 vCPUs (AMD EPYC).", "The learned potential PET-OMat, finite-difference Hessian to precondition DFT's relaxation, 5 runs (16 atoms): 9 to 12 s each on 4 vCPUs (AMD EPYC), summing to 55 s.", "VASP, PBE relaxation, 5 runs (16 atoms): from 79 s (9 k-points, 3 steps) to 11 min (12 k-points, 22 steps) on 32 vCPUs, summing to 27 min.", "VASP, PBE single point with band energies (16 atoms, 12 k-points, bands at 141 k-points): 4.5 min on 32 vCPUs (AMD EPYC).", "Together these used 18 vCPU-hours."]}}